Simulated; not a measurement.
{"formula": "Y6SbAs3Se2", "space_group": "C2/m", "property": "Mössbauer parameters", "of": {"nucleus": "121Sb"}, "method": {"name": "r²SCAN+rVV10", "program": "dft", "known_error": "In our tests its isomer shifts missed 16 measured ones by 0.5 mm/s on average, and its quadrupole couplings missed 83 measured ones of various elements, three of them Sb's, by 10% in the median."}, "notes": ["The parameters are for atoms at rest. Velocities are for the γ ray of 37.13 keV. The coupling is eQVzz, for the ground level's tabulated quadrupole moment Q of −543 mb (Stone, IAEA, INDC(NDS)-0833, 2021).", "The isomer shift is against InSb, from the density at the nucleus by a straight line that is fitted to the measured shifts of 16 sites. In our tests that line put InSb itself at +0.47 mm/s, and not at zero. How well it ranks similar crystals hasn't been tested.", "Spin–orbit coupling is left out, which can move the gradients at and beside Sb. In our tests it moved some heavy elements' by next to nothing, and Bi's in Bi₂Se₃ by over half."], "caution": "Some of these results are doubtful; see the notes after them.", "values": {"sites": {"Sb": {"isomer_shift_mm_per_s": 1.59, "quadrupole_coupling_mm_per_s": -0.75, "Vzz_1e21_V_per_m2": 1.71, "asymmetry": 0.22, "Vzz_axis": "at 72° to its shortest bond (to Y)"}}}, "structure": {"cell": {"a": 18.053, "b": 4.129, "c": 8.301, "beta": 103.65}, "sites": [["Y", "4i", 0.1642, 0, 0.5903], ["Y", "4i", 0.1713, 0, 0.0774], ["Y", "4i", 0.4981, 0, 0.2614], ["Sb", "2a", 0, 0, 0], ["As", "2c", 0, 0, 0.5], ["As", "4i", 0.3333, 0, 0.1686], ["Se", "4i", 0.3315, 0, 0.6636]], "relaxed_in": "r²SCAN+rVV10", "starting_structure": "a calculated one from the Alexandria database"}, "ground_state": {"method": "r²SCAN+rVV10", "program": "dft", "energy_above_hull_meV_per_atom": 15, "magnetic_order": "none"}, "notes_on_the_results": {"notes": ["At Sb, a coarser mesh of k-points changes the quadrupole coupling by 0.06 mm/s.", "By Löwdin's projections, Sb's valence shell holds 1.49 s and 4.00 p electrons, of which the p orbital along the axis of Vzz holds 1.34 electrons, and the two across it 1.33 each on average. These counts move charge from anions to cations, so they compare only between sites with like neighbours, and to about 0.03 electron. In our tests an imbalance of under 0.2 electron followed the gradient poorly. In a few test crystals an s electron was worth about −19 mm/s of shift, and a p electron +1."]}, "run_times": {"this_property": ["r²SCAN+rVV10 single point with electric field gradients, 2 runs (12 atoms): 18 s (288 k-points) and 30 s (648 k-points) on 16 vCPUs (AMD EPYC).", "r²SCAN+rVV10 single point (12 atoms, 288 k-points): 23 s on 16 vCPUs (AMD EPYC).", "Together these used 19 vCPU-minutes."]}}